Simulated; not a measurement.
{"material": "amorphous SiO₂/largely crystalline HfO₂ with an oxide layer of 75% Sn and 25% Mg", "family": "dipole layers between amorphous silica and largely crystalline hafnia", "design": {"dopant": "Sn", "codopant": "Mg", "share": 25}, "added_cations_1e14_per_cm2": {"Mg": 1.81, "Sn": 5.44}, "method": "Learned potentials made this structure. NEP89 quenched the two films, and PET-MAD relaxed them, and then, with every mass set to 25 u, melted the middle of the stack at 5000 K, held it at 3200 K for 4.5 ps, cooled it to 1400 K in 9 ps and then to 100 K, and relaxed it. r²SCAN at 500 eV (PAW, Γ point, dipole correction) then relaxed it for up to 12 steps, towards 0.12 eV/Å. Atoms tagged 0 stayed where the potentials put them, and those tagged 2 moved as one body. The undoped stacks' and crystalline oxides' values were calculated beforehand in the DFT code, with the same PAW files. A threshold shift is the vacuum step of a blank, which is the same stack with a layer of HfO₂, less this stack's.", "check_against_measurements": "This method missed its check: for six elements, differences between mean shifts were 0.32 V off, where 0.25 was allowed and predicting no change gives 0.44. That supports a large change's direction, and not its size. The other quantities are unchecked. No measured shift was compared for Sn.", "limits": "There is no silicon channel, gate metal or fixed charge, and the layer was put at the interface by hand. The potentials have no explicit long-range electrostatics. PET-MAD's energies favour large dipoles more than r²SCAN's do, so it probably exaggerates differences between layers. The slab's free faces can set its gap. The melt's height is fixed by an assumed volume for each oxide, which the added thickness mostly repeats.", "note": "This is one small glass. Its step scatters from glass to glass by 0.6 to 1.2 V, depending on the layer, so only the mean of many is a prediction. A state's shares are as the DFT code divides it among the atoms, and another division would give other shares.", "zero_of_the_shifts": "The blank only adds HfO₂ to HfO₂, which should shift nothing, yet its vacuum step lies 0.26 ± 0.05 V from that of the stack with no layer, for an unknown cause. So the zero of these shifts is unsure by about that much, and those from the blank were mostly more negative than the measured ones. This layer's mean shift is negative from the blank and positive from the stack with no layer, so the calculation doesn't show which way it moves a threshold.", "threshold_shift_of_all_cells_V": {"mean": -0.098, "standard_error": 0.077, "cells": 116, "mean_from_the_stack_with_no_layer": 0.179}, "r2SCAN": {"vacuum_step_hafnia_less_silica_eV": -1.569, "slab_gap_eV": 3.356, "highest_filled_state_shares": {"O": 0.96, "Si": 0.0, "Hf": 0.04, "Sn": 0.0, "Mg": 0.0}, "lowest_empty_state_shares": {"O": 0.59, "Si": 0.02, "Hf": 0.05, "Sn": 0.32, "Mg": 0.01}, "threshold_shift_V": 0.025, "largest_force_left_eV_per_angstrom": 0.088, "dopants": {"Mg": {"effective_coordination_number": 5.02, "oxygen_bond_angstrom": 2.065, "share_of_its_oxygens_on_Si": 0.33, "share_of_its_oxygens_on_Hf": 0.56}, "Sn": {"effective_coordination_number": 5.14, "oxygen_bond_angstrom": 2.041, "share_of_its_oxygens_on_Si": 0.44, "share_of_its_oxygens_on_Hf": 0.44}}, "Si_O_Si_bridges": 43, "oxygens_on_one_Si": 10, "O_O_bonds": 0}, "structure_from_the_learned_potentials": {"cell_angstrom": [10.5, 10.5, 29.0], "elements": "O Si Si Si O O O Si O O O O O O O Si O O Si Si O O Si O O Si O O Si O Si O Si O Si O O O Si O O O O O Si Si O O O Si O O O O Si O O Si O O O O O Si O Si O Si Si Si O O O O O Hf O Hf O O Hf Hf Hf Hf Hf O O O Hf O O O O Hf O Hf O O O O O O O O O O O O O Hf O Hf Hf O Hf Hf O O O O Hf Hf O O O Hf O O Hf O Hf Hf Hf O O O Hf O O O O Hf O O O O O Sn Mg O O Sn Sn Sn O O O O Mg O O O O O Sn Sn", "tags": "1110101001101010110001001000111010000111111011110110101010000101001110101111211111112121212222212212122212221221222111112111222111222211221221211111111111111111111111", "positions_angstrom": [[9.506, 9.348, 9.738], [6.956, 8.246, 10.314], [0.332, 8.224, 12.234], [6.634, 8.382, 7.431], [4.989, 2.704, 16.273], [3.826, 2.789, 8.746], [7.46, 8.976, 11.667], [9.465, 2.589, 8.199], [0.504, 2.255, 7.735], [5.608, 7.432, 10.774], [0.038, 7.299, 10.945], [0.215, 10.23, 7.692], [2.511, 10.422, 13.165], [9.564, 5.928, 6.011], [3.753, 1.995, 13.896], [0.152, 10.073, 6.057], [1.396, 2.143, 12.523], [6.929, 2.674, 10.32], [8.408, 1.641, 5.762], [4.251, 2.934, 7.206], [5.741, 6.997, 7.433], [2.206, 3.792, 10.681], [5.97, 5.375, 7.354], [7.142, 5.053, 6.29], [6.895, 5.008, 11.566], [5.689, 0.572, 6.024], [8.088, 7.968, 6.888], [10.138, 7.206, 8.322], [1.536, 3.72, 12.156], [9.806, 8.029, 13.442], [6.274, 4.179, 10.296], [8.391, 1.663, 7.397], [3.593, 3.016, 10.325], [6.766, 9.087, 8.873], [2.854, 0.858, 6.07], [1.548, 0.157, 5.398], [4.211, 0.313, 5.354], [0.886, 0.762, 9.897], [9.584, 7.727, 9.716], [4.434, 8.813, 12.64], [4.742, 4.05, 10.739], [4.037, 6.244, 12.661], [0.27, 4.707, 12.174], [4.683, 4.481, 6.907], [10.139, 0.008, 10.668], [2.987, 8.933, 13.315], [3.157, 5.362, 18.204], [9.422, 2.717, 9.81], [3.076, 2.492, 6.145], [8.373, 2.342, 10.998], [8.092, 7.141, 9.907], [6.43, 4.784, 8.79], [8.895, 0.846, 11.277], [9.149, 4.119, 7.802], [5.125, 7.361, 12.324], [2.651, 0.53, 7.68], [2.902, 8.236, 14.791], [9.586, 7.378, 6.788], [9.504, 0.503, 5.363], [8.792, 3.213, 5.363], [6.974, 1.133, 5.173], [3.612, 1.651, 11.242], [6.045, 9.573, 6.518], [2.859, 1.423, 12.694], [5.433, 1.809, 7.061], [8.686, 4.574, 6.308], [0.358, 9.789, 11.899], [7.57, 4.467, 12.953], [10.203, 5.054, 13.679], [1.196, 0.878, 8.314], [8.328, 3.105, 12.435], [10.424, 8.464, 5.891], [2.444, 4.254, 13.424], [3.096, 7.879, 18.096], [8.501, 2.622, 20.126], [1.469, 6.519, 18.566], [10.209, 1.255, 22.012], [3.291, 3.943, 19.706], [5.039, 10.339, 19.454], [0.11, 5.135, 17.789], [4.827, 1.198, 17.904], [10.175, 4.06, 19.695], [10.153, 9.16, 19.671], [6.844, 9.079, 19.69], [6.709, 5.034, 23.4], [5.147, 5.13, 19.706], [4.961, 8.986, 23.764], [4.968, 2.669, 20.221], [4.961, 7.618, 22.294], [4.897, 7.852, 20.059], [3.205, 3.783, 21.814], [6.709, 6.502, 22.006], [10.213, 3.783, 21.817], [10.209, 5.032, 23.403], [3.207, 1.254, 22.009], [8.542, 1.248, 18.409], [4.956, 3.737, 23.765], [1.462, 8.982, 23.766], [10.16, 7.644, 18.173], [10.208, 6.502, 22.01], [1.499, 10.396, 19.979], [1.461, 3.736, 23.777], [1.458, 0.925, 23.827], [8.459, 0.929, 23.826], [8.349, 5.066, 19.264], [8.456, 6.18, 23.824], [6.716, 3.781, 21.817], [4.96, 0.927, 23.819], [6.163, 5.238, 17.12], [4.96, 2.368, 22.293], [6.717, 9.031, 21.811], [1.469, 1.301, 18.536], [1.459, 7.617, 22.291], [1.458, 6.179, 23.824], [8.46, 7.619, 22.292], [4.907, 6.585, 18.247], [6.614, 4.281, 14.287], [7.268, 9.857, 14.583], [8.553, 4.793, 16.383], [10.258, 0.109, 18.122], [10.209, 10.279, 23.397], [3.228, 9.264, 19.654], [7.883, 7.492, 15.861], [6.288, 7.118, 13.486], [3.211, 6.503, 22.009], [6.712, 10.283, 23.396], [10.211, 9.032, 21.81], [10.151, 3.636, 14.424], [6.677, 3.834, 19.743], [8.518, 7.924, 20.233], [1.458, 2.37, 22.3], [8.461, 2.372, 22.298], [3.208, 10.279, 23.396], [8.464, 3.737, 23.775], [0.686, 6.05, 14.524], [1.436, 2.646, 20.135], [3.208, 5.032, 23.401], [6.713, 1.254, 22.006], [8.457, 10.413, 19.975], [4.961, 6.179, 23.827], [8.463, 8.986, 23.767], [8.513, 6.435, 17.6], [3.208, 9.031, 21.809], [1.63, 2.784, 16.292], [6.654, 2.431, 18.213], [10.246, 2.614, 18.231], [8.484, 2.197, 16.409], [10.194, 3.532, 16.366], [5.782, 6.094, 15.239], [3.257, 2.439, 18.352], [1.459, 7.876, 20.124], [6.616, 9.08, 16.273], [6.897, 3.494, 16.239], [3.303, 3.311, 15.28], [7.273, 10.162, 17.84], [3.795, 5.284, 15.388], [6.848, 7.528, 18.34], [5.022, 10.354, 16.427], [3.566, 9.013, 16.488], [1.383, 5.174, 20.042], [8.686, 5.588, 13.393], [1.891, 7.878, 12.617], [2.927, 10.488, 17.858], [5.116, 7.662, 16.365], [2.611, 6.203, 14.05], [7.896, 8.344, 13.547]]}, "structure_after_r2SCAN": {"cell_angstrom": [10.5, 10.5, 29.0], "elements": "O Si Si Si O O O Si O O O O O O O Si O O Si Si O O Si O O Si O O Si O Si O Si O Si O O O Si O O O O O Si Si O O O Si O O O O Si O O Si O O O O O Si O Si O Si Si Si O O O O O Hf O Hf O O Hf Hf Hf Hf Hf O O O Hf O O O O Hf O Hf O O O O O O O O O O O O O Hf O Hf Hf O Hf Hf O O O O Hf Hf O O O Hf O O Hf O Hf Hf Hf O O O Hf O O O O Hf O O O O O Sn Mg O O Sn Sn Sn O O O O Mg O O O O O Sn Sn", "tags": "1110101001101010110001001000111010000111111011110110101010000101001110101111211111112121212222212212122212221221222111112111222111222211221221211111111111111111111111", "positions_angstrom": [[9.53, 9.347, 9.748], [6.995, 8.234, 10.288], [0.414, 8.239, 12.217], [6.634, 8.382, 7.431], [5.195, 2.72, 16.189], [3.826, 2.789, 8.746], [7.51, 8.944, 11.646], [9.465, 2.589, 8.199], [0.504, 2.255, 7.735], [5.651, 7.409, 10.719], [0.088, 7.312, 10.939], [0.215, 10.23, 7.692], [2.597, 10.43, 13.169], [9.564, 5.928, 6.011], [3.892, 1.991, 13.845], [0.152, 10.073, 6.057], [1.488, 2.158, 12.537], [6.978, 2.671, 10.322], [8.408, 1.641, 5.762], [4.251, 2.934, 7.206], [5.741, 6.997, 7.433], [2.264, 3.785, 10.67], [5.97, 5.375, 7.354], [7.142, 5.053, 6.29], [6.96, 5.016, 11.538], [5.689, 0.572, 6.024], [8.088, 7.968, 6.888], [10.138, 7.206, 8.322], [1.624, 3.731, 12.152], [9.918, 8.021, 13.441], [6.316, 4.171, 10.29], [8.391, 1.663, 7.397], [3.64, 3.003, 10.32], [6.766, 9.087, 8.873], [2.854, 0.858, 6.07], [1.548, 0.157, 5.398], [4.211, 0.313, 5.354], [0.91, 0.761, 9.898], [9.616, 7.728, 9.72], [4.516, 8.822, 12.58], [4.797, 4.016, 10.761], [4.092, 6.25, 12.579], [0.388, 4.758, 12.146], [4.683, 4.481, 6.907], [10.169, 0.007, 10.67], [3.078, 8.94, 13.271], [3.381, 5.372, 18.116], [9.465, 2.712, 9.806], [3.076, 2.492, 6.145], [8.422, 2.337, 10.991], [8.129, 7.126, 9.896], [6.43, 4.784, 8.79], [8.924, 0.84, 11.279], [9.149, 4.119, 7.802], [5.19, 7.36, 12.269], [2.651, 0.53, 7.68], [3.046, 8.228, 14.743], [9.586, 7.378, 6.788], [9.504, 0.503, 5.363], [8.792, 3.213, 5.363], [6.974, 1.133, 5.173], [3.665, 1.626, 11.213], [6.045, 9.573, 6.518], [2.946, 1.423, 12.678], [5.433, 1.809, 7.061], [8.686, 4.574, 6.308], [0.41, 9.804, 11.897], [7.673, 4.488, 12.903], [10.31, 5.099, 13.642], [1.196, 0.878, 8.314], [8.429, 3.127, 12.41], [10.424, 8.464, 5.891], [2.559, 4.262, 13.401], [3.302, 7.892, 18.003], [8.725, 2.629, 20.018], [1.688, 6.521, 18.465], [10.445, 1.259, 21.896], [3.519, 3.955, 19.6], [5.272, 10.339, 19.35], [0.35, 5.119, 17.679], [5.036, 1.227, 17.825], [10.407, 4.059, 19.593], [10.385, 9.162, 19.559], [7.078, 9.09, 19.586], [6.945, 5.038, 23.284], [5.37, 5.133, 19.617], [5.196, 8.99, 23.649], [5.198, 2.66, 20.092], [5.196, 7.622, 22.178], [5.12, 7.857, 19.951], [3.441, 3.788, 21.699], [6.945, 6.506, 21.89], [10.448, 3.787, 21.702], [10.444, 5.037, 23.287], [3.443, 1.258, 21.893], [8.766, 1.245, 18.314], [5.192, 3.741, 23.649], [1.698, 8.987, 23.65], [10.383, 7.646, 18.055], [10.444, 6.506, 21.894], [1.728, 10.409, 19.879], [1.697, 3.74, 23.661], [1.694, 0.93, 23.711], [8.695, 0.933, 23.71], [8.576, 5.067, 19.153], [8.691, 6.185, 23.708], [6.952, 3.786, 21.701], [5.196, 0.931, 23.703], [6.362, 5.236, 17.046], [5.196, 2.372, 22.178], [6.952, 9.035, 21.695], [1.685, 1.307, 18.428], [1.694, 7.622, 22.176], [1.694, 6.183, 23.708], [8.696, 7.624, 22.176], [5.116, 6.598, 18.168], [6.745, 4.301, 14.249], [7.406, 9.83, 14.48], [8.753, 4.801, 16.315], [10.478, 0.108, 18.029], [10.445, 10.284, 23.282], [3.45, 9.276, 19.552], [8.04, 7.473, 15.756], [6.352, 7.098, 13.426], [3.447, 6.507, 21.894], [6.947, 10.287, 23.28], [10.447, 9.036, 21.694], [10.276, 3.664, 14.354], [6.904, 3.847, 19.637], [8.756, 7.925, 20.109], [1.694, 2.374, 22.185], [8.697, 2.376, 22.183], [3.444, 10.283, 23.28], [8.7, 3.741, 23.66], [0.807, 6.072, 14.5], [1.654, 2.655, 20.02], [3.444, 5.036, 23.285], [6.949, 1.258, 21.891], [8.683, 10.424, 19.884], [5.197, 6.184, 23.711], [8.698, 8.99, 23.652], [8.726, 6.453, 17.506], [3.444, 9.035, 21.694], [1.812, 2.778, 16.196], [6.879, 2.434, 18.11], [10.455, 2.61, 18.128], [8.69, 2.204, 16.315], [10.389, 3.533, 16.283], [5.933, 6.095, 15.18], [3.462, 2.467, 18.236], [1.676, 7.884, 20.015], [6.81, 9.088, 16.192], [7.104, 3.506, 16.161], [3.494, 3.323, 15.217], [7.526, 10.145, 17.738], [3.948, 5.301, 15.331], [7.069, 7.533, 18.246], [5.242, 10.375, 16.362], [3.77, 9.038, 16.403], [1.603, 5.187, 19.945], [8.786, 5.62, 13.34], [1.973, 7.899, 12.584], [3.153, 10.508, 17.769], [5.308, 7.677, 16.3], [2.731, 6.208, 14.006], [7.997, 8.278, 13.491]]}, "run_times": ["melt and quench of 2 cells with the learned potential PET-MAD, 64 runs (166 atoms): 2,126 to 6,181 s each on 4 vCPUs (AMD EPYC, Intel Xeon).", "r²SCAN relaxation, 127 runs (166 atoms): 137 to 1,280 s each on 16 vCPUs (AMD EPYC, Intel Xeon).", "HSE06 single point, 4 runs (166 atoms): 487 to 764 s each on 16 vCPUs (AMD EPYC, Intel Xeon)."]}